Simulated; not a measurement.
{"formula": "IrPtAg", "space_group": "P4/nmm", "property": "Mössbauer parameters", "of": {"nucleus": "193Ir"}, "method": {"name": "r²SCAN", "program": "dft", "known_error": "These runs use's own PAW data, which differ from the ground state's."}, "notes": ["Spin–orbit coupling is left out, which can move the gradients at and beside Ir and Pt. In our tests it moved some heavy elements' by next to nothing, and Bi's in Bi₂Se₃ by over half."], "values": {"sites": {"Ir": {"isomer_shift_mm_per_s": -0.13, "quadrupole_splitting_mm_per_s": -0.7, "Vzz_1e21_V_per_m2": -4.54, "asymmetry": 0, "Vzz_axis": "along c"}}}, "structure": {"origin_choice": 2, "cell": {"a": 2.766, "c": 12.12}, "sites": [["Ir", "2c", 0.25, 0.25, 0.0743], ["Pt", "2c", 0.25, 0.25, 0.7653], ["Ag", "2c", 0.25, 0.25, 0.4105]], "relaxed_in": "r²SCAN", "starting_structure": "a calculated one from the Alexandria database"}, "ground_state": {"method": "r²SCAN", "program": "dft", "energy_above_hull_meV_per_atom": 57, "magnetic_order": "none"}, "notes_on_the_results": {"notes": ["The parameters are for atoms at rest. Velocities are for the γ ray of 73 keV. The splitting has the sign of eQVzz, for the ground level's tabulated quadrupole moment Q of +751 mb (Stone, IAEA, INDC(NDS)-0833, 2021).", "By Löwdin's projections in the DFT code, Ir's d orbitals hold 7.85 electrons, and dxy + dx²−y² − (dxz + dyz)/2 − dz² is −0.02, with z along the axis of Vzz. These counts move charge from anions to cations, so they compare only between sites with like neighbours, and to about 0.03 electron. A positive imbalance makes Vzz more positive, but uneven p orbitals, which aren't counted, often outweigh it.", "The isomer shift is against Ir metal, from the density at the nucleus by a straight line that is fitted to the measured shifts of 7 sites. So few sites make the known error itself unsure, and five of them are complex ions, which we calculated in salts of our own choice."]}, "run_times": {"this_property": ["r²SCAN single point with electric field gradients (6 atoms, 4,410 k-points): 65 s on 4 vCPUs (Intel Xeon).", "r²SCAN single point with electric field gradients on a coarser k-mesh as a check (6 atoms, 2,048 k-points): 69 s on 4 vCPUs (Intel Xeon).", "r²SCAN single point (6 atoms, 900 k-points): 17 s on 4 vCPUs (AMD EPYC).", "Together these used 10 vCPU-minutes."]}}